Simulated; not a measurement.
{"formula": "NbIrB3", "space_group": "Cmcm", "property": "Mössbauer parameters", "of": {"nucleus": "193Ir"}, "method": {"name": "r²SCAN", "program": "dft", "known_error": "These runs use's own PAW data, which differ from the ground state's."}, "notes": ["Spin–orbit coupling is left out, which can move the gradients at and beside Ir. In our tests it moved some heavy elements' by next to nothing, and Bi's in Bi₂Se₃ by over half."], "structure": {"cell": {"a": 3.309, "b": 18.276, "c": 3.17}, "sites": [["Nb", "4c", 0, 0.0734, 0.25], ["Ir", "4c", 0, 0.7969, 0.25], ["B", "4c", 0, 0.376, 0.25], ["B", "4c", 0, 0.4752, 0.25], ["B", "4c", 0, 0.6779, 0.25]], "relaxed_in": "r²SCAN", "starting_structure": "a calculated one from the Alexandria database"}, "values": {"sites": {"Ir": {"isomer_shift_mm_per_s": -0.98, "quadrupole_splitting_mm_per_s": -1.79, "Vzz_1e21_V_per_m2": -11.1, "asymmetry": 0.51, "Vzz_axis": "along b (towards a neighbouring B)"}}}, "ground_state": {"method": "r²SCAN", "program": "dft", "energy_above_hull_meV_per_atom": 47, "magnetic_order": "none"}, "notes_on_the_results": {"notes": ["The parameters are for atoms at rest. Velocities are for the γ ray of 73 keV. The splitting has the sign of eQVzz, for the ground level's tabulated quadrupole moment Q of +751 mb (Stone, IAEA, INDC(NDS)-0833, 2021).", "By Löwdin's projections in the DFT code, Ir's d orbitals hold 7.85 electrons, and dxy + dx²−y² − (dxz + dyz)/2 − dz² is +0.14, with z along the axis of Vzz. These counts move charge from anions to cations, so they compare only between sites with like neighbours, and to about 0.03 electron. A positive imbalance makes Vzz more positive, but uneven p orbitals, which aren't counted, often outweigh it.", "The isomer shift is against Ir metal, from the density at the nucleus by a straight line that is fitted to the measured shifts of 7 sites. So few sites make the known error itself unsure, and five of them are complex ions, which we calculated in salts of our own choice."]}, "run_times": {"this_property": ["r²SCAN single point with electric field gradients (10 atoms, 4,104 k-points): 67 s on 4 vCPUs (Intel Xeon).", "r²SCAN single point with electric field gradients on a coarser k-mesh as a check (10 atoms, 1,920 k-points): 24 s on 4 vCPUs (Intel Xeon).", "r²SCAN single point (10 atoms, 880 k-points): 22 s on 4 vCPUs (AMD EPYC).", "Together these used 7.5 vCPU-minutes."]}}